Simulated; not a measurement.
{"formula": "MgZr4O9", "space_group": "C2/m", "property": "dielectric response", "method": {"name": "r²SCAN perturbation theory, at 0 K", "program": "dft", "known_error": "In our tests against measurements, in r²SCAN, electronic permittivities under 5, in transition metals' compounds, were typically 10% off (4 crystals), and static ones under 20 were 4% off (85, mostly measured at room temperature)."}, "notes": ["The indices and the reflectance, at normal incidence, hold well below the gap and above the vibrations, and the polarisability is by Clausius and Mossotti's relation. A single permittivity is a mean over directions, and the single index and the reflectance follow from the mean electronic permittivity. The principal indices are listed lowest first, and the birefringence is their spread.", "Tensors have x along a and y in the plane of a and b, and a Born tensor is that of the atom at its site's listed position, with a row for each direction of the field. An element's sites are numbered in the structure's order.", "The listed frequencies are harmonic, at Γ and transverse, with each degenerate set given once. Stability away from Γ wasn't calculated.", "The remaining notes are on the crystal's structure and ground state.", "The gap in r²SCAN is typically 20 to 30% too narrow, by our tests."], "structure": {"cell": {"a": 32.286, "b": 3.423, "c": 5.978, "beta": 91.38}, "sites": [["Mg", "2a", 0, 0, 0], ["Mg", "2d", 0, 0.5, 0.5], ["Zr", "4i", 0.0793, 0, 0.679], ["Zr", "4i", 0.1874, 0, 0.3978], ["Zr", "4i", 0.2937, 0, 0.1156], ["Zr", "4i", 0.4003, 0, 0.8212], ["O", "4i", 0.0169, 0, 0.7016], ["O", "4i", 0.0653, 0, 0.0602], ["O", "4i", 0.1226, 0, 0.3966], ["O", "4i", 0.179, 0, 0.7609], ["O", "4i", 0.2289, 0, 0.1201], ["O", "4i", 0.2857, 0, 0.4776], ["O", "4i", 0.3349, 0, 0.8364], ["O", "4i", 0.3946, 0, 0.1773], ["O", "4i", 0.4391, 0, 0.5491]], "relaxed_in": "r²SCAN", "starting_structure": "a calculated one from the Alexandria database"}, "values": {"static_permittivity": 17.8, "electronic_permittivity": 4.47, "ionic_permittivity": 13.3, "refractive_index": 2.11, "principal_refractive_indices": [2.043, 2.118, 2.176], "birefringence": 0.133, "reflectance_below_the_gap": 0.128, "electronic_polarisability_Å3_per_formula_unit": 21.1, "static_permittivity_tensor": [[12.5, 0, 0.1], [0, 23.5, 0], [0.1, 0, 17.3]], "electronic_permittivity_tensor": [[4.18, 0, -0.03], [0, 4.74, 0], [-0.03, 0, 4.48]], "born_charges_e": [{"site": "Mg1", "mean": 2.22, "tensor": [[3.14, 0, -0.48], [0, 1.52, 0], [0.12, 0, 1.99]]}, {"site": "Mg2", "mean": 2.23, "tensor": [[2.83, 0, 0.68], [0, 2.2, 0], [0.14, 0, 1.66]]}, {"site": "Zr1", "mean": 4.98, "tensor": [[4.36, 0, -0.37], [0, 5.62, 0], [0.03, 0, 4.97]]}, {"site": "Zr2", "mean": 5.01, "tensor": [[4.32, 0, -0.01], [0, 5.67, 0], [0.04, 0, 5.04]]}, {"site": "Zr3", "mean": 5.01, "tensor": [[4.3, 0, -0.05], [0, 5.62, 0], [-0.09, 0, 5.11]]}, {"site": "Zr4", "mean": 4.94, "tensor": [[4.23, 0, 0.16], [0, 5.16, 0], [-0.38, 0, 5.42]]}, {"site": "O1", "mean": -2.17, "tensor": [[-3.3, 0, 0.04], [0, -1.61, 0], [0.01, 0, -1.6]]}, {"site": "O2", "mean": -2.4, "tensor": [[-1.95, 0, -0.39], [0, -2.92, 0], [-0.35, 0, -2.33]]}, {"site": "O3", "mean": -2.49, "tensor": [[-2.92, 0, 0.21], [0, -2.28, 0], [0.21, 0, -2.26]]}, {"site": "O4", "mean": -2.49, "tensor": [[-1.38, 0, -0.36], [0, -3.5, 0], [-0.32, 0, -2.6]]}, {"site": "O5", "mean": -2.52, "tensor": [[-2.96, 0, 0.39], [0, -2.13, 0], [0.39, 0, -2.47]]}, {"site": "O6", "mean": -2.5, "tensor": [[-1.37, 0, -0.36], [0, -3.51, 0], [-0.33, 0, -2.61]]}, {"site": "O7", "mean": -2.53, "tensor": [[-2.93, 0, 0.44], [0, -2.17, 0], [0.49, 0, -2.48]]}, {"site": "O8", "mean": -2.56, "tensor": [[-1.34, 0, -0.36], [0, -3.31, 0], [-0.42, 0, -3.03]]}, {"site": "O9", "mean": -2.52, "tensor": [[-2.06, 0, 0.57], [0, -2.5, 0], [0.6, 0, -2.99]]}], "infrared_active_frequencies_cm-1": [78, 83, 123, 135, 145, 157, 163, 181, 192, 214, 235, 240, 259, 272, 288, 305, 306, 318, 323, 347, 349, 360, 384, 406, 418, 433, 434, 456, 478, 479, 500, 519, 537, 539, 545, 591, 619, 638, 655, 687, 707, 764], "permittivity_that_each_adds": [0.01, 0.0, 0.01, 0.16, 0.0, 0.0, 0.38, 0.47, 0.04, 0.04, 0.29, 3.24, 0.13, 0.01, 1.44, 0.13, 0.72, 0.21, 0.26, 1.8, 0.33, 0.18, 0.49, 0.12, 0.57, 0.01, 0.04, 1.01, 0.59, 0.01, 0.27, 0.14, 0.09, 0.02, 0.0, 0.05, 0.0, 0.0, 0.0, 0.0, 0.0, 0.03], "other_optical_frequencies_cm-1": [62, 78, 101, 122, 125, 145, 159, 184, 196, 207, 231, 273, 276, 292, 303, 322, 341, 345, 349, 382, 385, 417, 437, 443, 468, 473, 486, 494, 519, 539, 546, 553, 614, 628, 642, 660, 664, 691, 699], "highest_polar_longitudinal_frequency_cm-1": 792}, "ground_state": {"method": "r²SCAN", "program": "dft", "energy_above_hull_meV_per_atom": 64, "magnetic_order": "none"}, "notes_on_the_results": {"notes": ["Of the 13.3 that the ions add to the mean permittivity, 3.24 comes from the vibration at 240 cm⁻¹ (kinetic energy 79% O and 12% Zr), 1.80 from that at 347 cm⁻¹ (66% O, 18% Mg and 15% Zr) and 1.44 from that at 288 cm⁻¹ (79% O and 13% Zr). The lowest vibration that adds 0.1 or more is at 135 cm⁻¹ (65% Zr, 22% Mg and 14% O), and adds 0.16. The polar vibrations' mean frequency, weighted by what each adds and taken over inverse squares, is 279 cm⁻¹.", "The lowest optical vibration's kinetic energy is 77% Zr and 23% O, and the highest one's 65% O and 31% Mg.", "The structure's symmetry forbids piezoelectricity."]}, "run_times": {"this_property": ["r²SCAN DFPT Γ-point phonons, permittivity and Born charges with their ground state (28 atoms, 49 k-points, further k-points of its own for the field's response): 2.0 min on 16 vCPUs (AMD EPYC)."]}}